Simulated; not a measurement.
{"formula": "Rb2Bi2(SeO3)3F2", "space_group": "Cm", "property": "Seebeck coefficient against doping and temperature", "of": {"carriers": "holes"}, "method": {"name": "Boltzmann equation at a constant relaxation time, on r²SCAN's bands with spin–orbit coupling", "program": "The DFT code and BoltzTraP2 26.3.1", "known_error": "In our only tests with gaps over 1 eV in r²SCAN, on three oxides and TiCoSb, whose gaps reach 2.2 eV, it fell short of all 14 measured coefficients, typically by a third."}, "notes": ["BoltzTraP2 interpolated the bands from 143 k-points that symmetry leaves distinct, and misses further points near the edges by about 1 meV.", "Each mass is that of one parabolic band with as many holes and the same conductivity or Seebeck coefficient.", "The values without an axis are for grains of all orientations side by side. In so low a symmetry the axes are the conductivity's principal ones, which are found anew at each doping and temperature.", "While one sign of carrier conducts, the coefficient depends on how the relaxation time changes with energy, and not on its length. The second set of values has scattering in proportion to the density of states, which in doped crystals missed measurements by more, nearly always falling short, and sometimes had the wrong sign.", "The highest power factor is sought among the dopings of 10¹⁷ to 10²¹ per cm³ that give the coefficient the carriers' own sign, and leave the Fermi level within 0.5 eV of the gap.", "Doping only moves the Fermi level in the static crystal's bands, which is crude at 10²¹ per cm³. Phonon drag and polarons are left out, and whether the crystal can be so doped or so heated isn't calculated.", "The remaining notes are on the crystal's structure and ground state.", "With spin–orbit coupling a gap in r²SCAN is usually too narrow, so it needn't be nearer the real one than the gap without."], "structure": {"cell": {"a": 13.189, "b": 5.971, "c": 7.719, "beta": 92.91}, "sites": [["Rb", "2a", 0, 0, 0], ["Rb", "2a", 0.4246, 0, 0.3419], ["Bi", "2a", 0.1151, 0, 0.5226], ["Bi", "2a", 0.7115, 0, 0.1821], ["Se", "2a", 0.3088, 0, 0.8973], ["Se", "2a", 0.6117, 0, 0.7498], ["Se", "2a", 0.8432, 0, 0.5623], ["O", "2a", 0.1878, 0, 0.8135], ["O", "2a", 0.5843, 0, 0.9635], ["O", "2a", 0.9415, 0, 0.4246], ["O", "4b", 0.0378, 0.2849, 0.6683], ["O", "4b", 0.2723, 0.2842, 0.4775], ["O", "4b", 0.3092, 0.2237, 0.0357], ["F", "4b", 0.0973, 0.2522, 0.2669]], "relaxed_in": "r²SCAN", "starting_structure": "a measured one from the Crystallography Open Database"}, "values": {"net_doping_per_cm3": [1e+18, 1e+19, 1e+20, 1e+21], "seebeck_coefficient_microvolt_per_K": {"300 K": [662, 464, 267, 81], "600 K": [716, 518, 320, 119], "900 K": [741, 542, 343, 141]}, "seebeck_coefficient_with_scattering_by_density_of_states_microvolt_per_K": {"300 K": [618, 421, 229, 63], "600 K": [694, 496, 299, 108], "900 K": [728, 529, 331, 133]}, "seebeck_coefficient_by_axis_microvolt_per_K": {"best conducting": {"300 K": [673, 475, 278, 94], "600 K": [729, 530, 332, 132], "900 K": [748, 549, 350, 145]}, "second": {"300 K": [642, 443, 245, 38], "600 K": [678, 479, 280, 66], "900 K": [702, 504, 304, 97]}, "third": {"300 K": [647, 449, 255, 75], "600 K": [706, 508, 310, 110], "900 K": [759, 561, 363, 177]}}, "conductivity_over_relaxation_time_1e18_per_ohm_m_s": {"300 K": [0.0085, 0.085, 0.83, 6.8], "600 K": [0.0064, 0.064, 0.63, 5.3], "900 K": [0.005, 0.05, 0.49, 4.2]}, "conductivity_over_relaxation_time_by_axis_1e18_per_ohm_m_s": {"best conducting": {"300 K": [0.017, 0.17, 1.6, 15], "600 K": [0.014, 0.14, 1.4, 12], "900 K": [0.011, 0.11, 1.1, 9.9]}, "second": {"300 K": [0.0069, 0.069, 0.66, 4.2], "600 K": [0.0041, 0.04, 0.39, 2.6], "900 K": [0.0026, 0.026, 0.25, 1.8]}, "third": {"300 K": [0.002, 0.02, 0.19, 1.4], "600 K": [0.0014, 0.013, 0.13, 1.0], "900 K": [0.0011, 0.011, 0.1, 0.88]}}, "fermi_level_below_the_valence_band_top_eV": {"300 K": [-0.14, -0.08, -0.02, 0.08], "600 K": [-0.33, -0.21, -0.09, 0.05], "900 K": [-0.54, -0.36, -0.18, 0.02]}, "conductivity_mass_in_electron_masses": {"300 K": [3.3, 3.3, 3.4, 4.2], "600 K": [4.4, 4.4, 4.5, 5.3], "900 K": [5.6, 5.7, 5.7, 6.7]}, "seebeck_mass_in_electron_masses": {"300 K": [3.7, 3.7, 3.6, 2.8], "600 K": [2.8, 2.8, 2.8, 2.2], "900 K": [2.3, 2.3, 2.2, 1.9]}, "highest_power_factor_over_relaxation_time_1e10_W_per_m_K2_s": {"300 K": 7.4, "600 K": 9.5, "900 K": 9.4}, "doping_at_that_power_factor_per_cm3": {"300 K": 3e+20, "600 K": 4e+20, "900 K": 5e+20}, "seebeck_coefficient_at_that_power_factor_microvolt_per_K": {"300 K": 174, "600 K": 190, "900 K": 196}, "gap_of_these_bands_eV": 3.09}, "ground_state": {"method": "r²SCAN", "program": "dft", "energy_above_hull_meV_per_atom": 0, "magnetic_order": "none"}, "notes_on_the_results": {"notes": ["The bands have a gap of 3.09 eV, against a gap of 3.79 eV without spin–orbit coupling.", "Within 0.3 eV of their top, the valence bands have maxima at Γ (one valley).", "The remaining notes are on the crystal's structure and ground state.", "Without spin–orbit coupling, a wide gap in r²SCAN of an oxide of Bi is typically within about 10% of the measured edge of absorption."]}, "run_times": {"this_property": ["r²SCAN+SOC single point with band energies, 3 runs (18 atoms, 36 k-points): from 13 s (bands at 5 k-points) to 87 s (bands at 50 k-points) on 16 vCPUs, summing to 2.8 min.", "BoltzTraP2, band interpolation and Boltzmann transport (18 atoms, 18 bands, 143 irreducible k-points): 6 s on 4 vCPUs (Intel Xeon).", "BoltzTraP2, band interpolation and search for valleys (18 atoms, 18 bands, 143 irreducible k-points): 3 s on 4 vCPUs (Intel Xeon).", "Together these used 45 vCPU-minutes."]}}